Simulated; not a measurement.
{"formula": "Ni2MnIn", "space_group": "Fm-3m", "property": "relaxed structure and ground state", "method": {"name": "r²SCAN0", "program": "dft", "in_general": "The crystal is relaxed with density functional theory in a plane-wave PAW code, using r²SCAN0, a hybrid of r²SCAN with a quarter of exact exchange, with spin. DFT starts from a learned potential's guess (PET-MAD or PET-OMat) where that lies near the starting structure, and from the starting structure too where the guess goes far. A few collinear magnetic orders are tried wherever a moment survives, and the relaxation keeps the starting symmetry unless such an order lowers it. All this is at 0 K, for perfectly ordered crystals, without zero-point energy, spin–orbit coupling, a Hubbard U or long-range dispersion forces. Here r²SCAN relaxes each crystal first and searches its magnetic orders. r²SCAN0 then relaxes it again on a coarser k-mesh, and its energy is corrected to the usual mesh by the change that r²SCAN shows between the two. In HSE06, where we tested it, that leaves an error of about 2 meV per atom in an insulator, and up to 20 in a metal. Where both functionals give a crystal no moments and a gap of over 0.15 eV, and r²SCAN shows that the coarser mesh displaces its structure, that is corrected in the same way.", "caveats": ["Elemental Ni's magnetic order and energy are in doubt, since its d orbitals have several states. In our tests in HSE06, a ferromagnet of lower symmetry lay 0.05 eV per atom below the cubic one that was compared.", "In a magnetic alloy or element, r²SCAN0 has several states of the d orbitals, and one of lower symmetry may lie below this one. In our tests in HSE06 one did in four of eight such metals, by 0.04 to 0.21 eV per atom. Opposed spins can themselves lower the symmetry and reach such a state, so the difference between the two orders may be off by as much."]}, "notes": ["In a magnetic alloy or element, r²SCAN0 has several states of the d orbitals, and one of lower symmetry may lie below this one. In our tests in HSE06 one did in four of eight such metals, by 0.04 to 0.21 eV per atom. Opposed spins can themselves lower the symmetry and reach such a state, so the difference between the two orders may be off by as much.", "r²SCAN0 began from r²SCAN's result, and ran on a coarser k-mesh. Its energy is corrected to the usual mesh by the change that r²SCAN shows between the two, which in a metal leaves it uncertain by 5 to 20 meV per atom.", "Elemental Ni's magnetic order and energy are in doubt, since its d orbitals have several states. In our tests in HSE06, a ferromagnet of lower symmetry lay 0.05 eV per atom below the cubic one that was compared."], "structure": {"cell": {"a": 6.093}, "sites": [["Ni", "8c", 0.25, 0.25, 0.25], ["Mn", "4a", 0, 0, 0], ["In", "4b", 0.5, 0.5, 0.5]], "relaxed_in": "r²SCAN0", "starting_structure": "a measured one from the Crystallography Open Database", "before_relaxation": {"space_group": "Fm-3m", "cell": {"a": 6.075}, "sites": [["Ni", "8c", 0.25, 0.25, 0.25], ["Mn", "4a", 0, 0, 0], ["In", "4b", 0.5, 0.5, 0.5]]}}, "values": {"volume_Å3_per_atom": 14.14, "density_g_per_cm3": 8.43, "formation_energy_eV_per_atom": -0.342, "band_gap_eV": 0.0, "magnetic_order": "ferromagnetic", "net_spin_moment_μB_per_formula_unit": 6.01, "largest_atomic_spin_moment_μB": 4.22}, "measured": ["Measured at an unlisted temperature: a = 6.075 Å (Buschow et al., Journal of Magnetism and Magnetic Materials 38, 1, 1983; COD 1537968). The relaxed volume is 0.9% larger."], "notes_on_the_results": {"notes": ["Relaxed Ni₂MnIn: space group Fm-3m, 4 atoms in the primitive cell, 14.14 Å³ per atom, 8.43 g/cm³", "Neighbours: Ni has 4 Mn at 2.64 Å, 4 In at 2.64 Å and 6 Ni at 3.05 Å. Mn has 8 Ni at 2.64 Å and 6 In at 3.05 Å. In has 8 Ni at 2.64 Å and 6 Mn at 3.05 Å.", "Formation energy: −0.342 eV per atom, from fcc Ni (space group Fm-3m, antiferromagnetic in the lowest state that our search found in r²SCAN0, unlike the real metal), antiferromagnetic δ-Mn (space group Im-3m, not its usual form) and tetragonal In (space group I4/mmm).", "Magnetism: ferromagnetic, with a net moment of 6.01 μB per formula unit (μ₀M = 1.239 T). The moments within atomic spheres, whose radii are about 0.4 of each atom's shortest bond and so grow with it, are Ni 1.03, Mn 4.22, In −0.04 μB. r²SCAN searched the magnetic orders from six collinear starts, and its best with opposed spins was then relaxed in r²SCAN0 too. In r²SCAN0 that lies 214 meV per Ni or Mn atom above parallel spins, give or take 27 on these k-meshes. In r²SCAN itself, the best order with opposed spins lies 31 meV per Ni or Mn atom above parallel spins.", "r²SCAN had relaxed the crystal to 13.68 Å³ per atom.", "Band gap (r²SCAN0): none, so it is a metal."]}, "run_times": {"this_calculation": ["r²SCAN single point, 10 runs (spin-polarised): from 5 s (4 atoms, 6×6×6 k-mesh) to 23 s (16 atoms, 128 k-points, light settings) on 4 vCPUs, summing to 2.1 min.", "r²SCAN single point (8 atoms, 864 k-points, spin-polarised): 17 s on 16 vCPUs (Intel Xeon).", "r²SCAN relaxation (4 atoms, 9×9×9 k-mesh, spin-polarised, 4 steps): 8 s on 4 vCPUs (AMD EPYC).", "r²SCAN relaxation, 2 runs (spin-polarised): 6 s (8 atoms, 392 k-points, 5 steps) and 11 s (4 atoms, 16×16×16 k-mesh, 4 steps) on 16 vCPUs.", "r²SCAN single point (4 atoms, 8×8×8 k-mesh, spin-polarised, light settings): 11 s on 4 vCPUs (AMD EPYC).", "r²SCAN0 single point, 4 runs (spin-polarised): from 94 s (4 atoms, 8×8×8 k-mesh) to 6.3 min (8 atoms, 256 k-points) on 16 vCPUs, summing to 16 min.", "r²SCAN0 relaxation, 2 runs (spin-polarised): 3.1 min (4 atoms, 8×8×8 k-mesh, 4 steps) and 14 min (8 atoms, 256 k-points, 5 steps) on 16 vCPUs (AMD EPYC).", "Together these used 9.1 vCPU-hours."]}}